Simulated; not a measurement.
{"formula": "HfPt", "space_group": "Cmcm", "property": "surface energy and work function", "of": {"face": "(0 2 1)", "termination": "Pt, with Hf at 1.75 Å beneath it as cut"}, "method": {"name": "r²SCAN on a slab", "program": "dft", "known_error": "In our r²SCAN tests, work functions were 0.2 eV too low on average and up to 0.7 (37 faces of 16 crystals), and five elements' mean surface energies within 21% of measurement; compounds' are untested."}, "notes": ["The surface stress is rough: in our test on one face of a metal, it went from 0.8 to 1.9 N/m with the mesh and the thickness.", "The cut isn't flat, but goes round some atoms.", "The cut breaks 35.3 Hf–Pt (2.77 to 2.95 Å), 13.2 Pt–Pt (2.87 Å) and 8.8 Hf–Hf (3.52 Å) bonds per nm², for the two new faces together.", "The slab is bare and stoichiometric. A learned potential (PET-OMat) chose its cut and starting positions, from which r²SCAN relaxed it. A reconstruction may have been missed, and no other thickness was tried.", "The values leave out spin–orbit coupling."], "structure": {"cell": {"a": 3.381, "b": 10.321, "c": 4.277}, "sites": [["Hf", "4c", 0, 0.1421, 0.25], ["Pt", "4c", 0, 0.4074, 0.25]], "relaxed_in": "r²SCAN", "starting_structure": "a calculated one from the Materials Project", "slab": {"atoms": 20, "thickness_A": 16.5, "surface_cell": {"a": 3.38, "b": 6.91, "gamma": 104.2}}}, "values": {"surface_energy_J_per_m2": 2.14, "work_function_eV": 3.68, "tensile_surface_stress_averaged_over_directions_N_per_m": 0.6, "outer_atoms_move_out_from_slab_middle_A": {"Pt": -0.24}}, "ground_state": {"method": "r²SCAN", "program": "dft", "energy_above_hull_meV_per_atom": 0, "magnetic_order": "none"}, "run_times": {"this_property": ["The learned potential PET-OMat, first guess at the structure, which DFT may not use (4 atoms): 10 s on 4 vCPUs (AMD EPYC).", "The learned potential PET-OMat, screening and relaxations of candidate slabs, 4 runs (at most 112 atoms): from 20 s (1 face) to 2.1 min (12 faces) on 16 vCPUs, summing to 3.2 min.", "r²SCAN relaxation in a fixed cell, 3 runs (cell with vacuum): from 37 s (12 atoms, 99 k-points, 4 steps) to 2.5 min (20 atoms, 66 k-points, 5 steps) on 4 vCPUs, summing to 3.8 min.", "r²SCAN relaxation in a fixed cell (16 atoms, 121 k-points, cell with vacuum, 4 steps): 28 s on 16 vCPUs (AMD EPYC).", "r²SCAN single point, 6 runs: from 41 s (4 atoms, 16×16×16 k-mesh) to 5.8 min (20 atoms, 128 k-points, cell with vacuum) on 4 vCPUs, summing to 13 min.", "r²SCAN single point (16 atoms, 256 k-points, cell with vacuum): 36 s on 16 vCPUs (AMD EPYC).", "Together these used 2.3 vCPU-hours.", "These runs were for 4 cuts of its faces together."]}}